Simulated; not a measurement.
{"formula": "Li2CdSnS4", "space_group": "Pmn2_1", "property": "phonon spectrum", "method": {"name": "harmonic phonons by finite displacements in r²SCAN", "program": "The DFT code for the forces and phonopy 4.13 for the interpolation, with our own scripts for the force constants and sums", "known_error": "In our tests of r²SCAN on insulators without moments, the highest optical frequency at Γ, without any longitudinal shift, was typically 1.3% from the measured one (91 crystals) and the entropy at 298 K 1.2% (62), with nine in ten within about 6 and 4%, but one soft polar mode was 30% too low."}, "notes": ["The force constants are from frozen waves at 8 distinct wavevectors, on a superlattice that is at least 13 Å across.", "The LO–TO splitting is from Born charges and ε∞ found by perturbation theory with r²SCAN.", "The optical frequencies at Γ are without the shift of the longitudinal modes.", "The sums over the modes are given whether or not the crystal survives to each temperature, and leave out anharmonicity and thermal expansion.", "An instability between the calculated wavevectors could be missed, as could a weak one to a uniform strain.", "The Debye temperature is that of a Debye spectrum with the same mean frequency, and can lie far from the usual one, which rests on the sound waves.", "The dispersion's lines are in the reciprocal axes of the conventional cell, and run from Γ up to the wave that doubles the primitive cell. A point with * is interpolated, which is least sure for the lowest branches, and can make a real mode imaginary. At ζ = 0 the longitudinal modes have their shift for that direction.", "Wavevectors q are in the reciprocal axes of the conventional cell.", "The values leave out spin–orbit coupling.", "The remaining notes are on the crystal's structure and ground state.", "The gap in r²SCAN is typically 20 to 30% too narrow, by our tests."], "structure": {"cell": {"a": 8, "b": 6.988, "c": 6.536}, "sites": [["Li", "4b", 0.2482, 0.1684, 0], ["Cd", "2a", 0, 0.3419, 0.5], ["Sn", "2a", 0, 0.6698, 0.9977], ["S", "2a", 0, 0.3424, 0.1089], ["S", "2a", 0, 0.6847, 0.63], ["S", "4b", 0.2408, 0.8375, 0.1257]], "relaxed_in": "r²SCAN", "starting_structure": "a measured one from the Crystallography Open Database"}, "values": {"has_imaginary_modes": false, "highest_frequency_cm-1": 418, "optical_frequencies_at_gamma_cm-1": [43, 57, 61, 69, 82, 83, 83, 92, 96, 108, 125, 132, 139, 151, 177, 183, 185, 224, 227, 227, 234, 246, 247, 257, 260, 320, 326, 333, 336, 338, 340, 342, 345, 345, 347, 348, 348, 350, 351, 356, 359, 375, 375, 376, 396], "highest_longitudinal_frequency_at_gamma_cm-1": 418, "frequencies_at_zone_boundary_cm-1": {"q = (0, 1/2, 0)": [33, 35, 44, 48, 59, 63, 76, 80, 84, 84, 85, 89, 96, 113, 136, 146, 147, 160, 176, 208, 225, 228, 231, 234, 243, 246, 248, 266, 322, 329, 331, 338, 338, 339, 341, 342, 344, 344, 344, 351, 352, 356, 375, 376, 377, 380, 392, 407], "q = (0, 0, 1/2)": [40, 40, 45, 45, 58, 58, 75, 75, 81, 81, 92, 92, 98, 98, 136, 136, 148, 148, 194, 194, 230, 230, 239, 239, 251, 251, 255, 255, 326, 326, 334, 334, 342, 342, 343, 343, 348, 348, 352, 352, 354, 354, 374, 374, 376, 376, 398, 398], "q = (1/2, 0, 0)": [41, 41, 43, 43, 69, 69, 82, 82, 88, 88, 93, 93, 130, 130, 142, 142, 154, 154, 172, 172, 222, 222, 234, 234, 251, 251, 259, 259, 320, 320, 335, 335, 340, 340, 342, 342, 348, 348, 349, 349, 352, 352, 357, 357, 377, 377, 410, 410], "q = (0, 1/2, 1/2)": [47, 47, 54, 54, 58, 58, 80, 80, 83, 83, 97, 97, 98, 98, 117, 117, 142, 142, 201, 201, 236, 236, 236, 236, 244, 244, 257, 257, 320, 320, 335, 335, 338, 338, 344, 344, 352, 352, 354, 354, 360, 360, 374, 374, 381, 381, 398, 398], "q = (1/2, 1/2, 0)": [49, 49, 50, 50, 68, 68, 79, 79, 86, 86, 90, 90, 130, 130, 143, 143, 149, 149, 177, 177, 224, 224, 233, 233, 245, 245, 258, 258, 320, 320, 334, 334, 340, 340, 341, 341, 344, 344, 350, 350, 362, 362, 366, 366, 382, 382, 399, 399], "q = (1/2, 1/2, 1/2)": [52, 52, 56, 56, 72, 72, 83, 83, 84, 84, 88, 88, 108, 108, 127, 127, 171, 171, 173, 173, 224, 224, 237, 237, 247, 247, 257, 257, 315, 315, 338, 338, 342, 342, 344, 344, 349, 349, 353, 353, 365, 365, 372, 372, 385, 385, 393, 393], "q = (1/2, 0, 1/2)": [53, 53, 55, 55, 69, 69, 75, 75, 81, 81, 85, 85, 125, 125, 137, 137, 162, 162, 165, 165, 223, 223, 243, 243, 251, 251, 258, 258, 322, 322, 339, 339, 341, 341, 343, 343, 345, 345, 351, 351, 356, 356, 368, 368, 385, 385, 397, 397]}, "dispersion_cm-1": {"(ζ, 0, 0)": {"ζ = 0": [0, 0, 0, 43, 57, 61, 69, 83, 83, 88, 92, 96, 108, 126, 132, 139, 151, 177, 183, 185, 227, 227, 234, 235, 246, 247, 257, 260, 320, 332, 333, 336, 338, 340, 342, 345, 347, 348, 348, 350, 351, 353, 356, 359, 375, 375, 396, 418], "ζ = 1/4*": [21, 21, 47, 54, 57, 62, 67, 80, 91, 92, 94, 102, 104, 132, 133, 136, 153, 172, 177, 178, 223, 228, 231, 236, 248, 250, 257, 260, 320, 325, 335, 336, 339, 340, 342, 343, 347, 348, 349, 349, 351, 355, 355, 358, 376, 376, 401, 416], "ζ = 1/2": [41, 41, 43, 43, 69, 69, 82, 82, 88, 88, 93, 93, 130, 130, 142, 142, 154, 154, 172, 172, 222, 222, 234, 234, 251, 251, 259, 259, 320, 320, 335, 335, 340, 340, 342, 342, 348, 348, 349, 349, 352, 352, 357, 357, 377, 377, 410, 410]}, "(0, ζ, 0)": {"ζ = 0": [0, 0, 0, 43, 57, 61, 69, 82, 83, 83, 92, 96, 108, 125, 132, 139, 151, 178, 183, 185, 224, 227, 229, 234, 246, 248, 260, 264, 322, 326, 333, 336, 338, 340, 342, 345, 346, 347, 348, 348, 351, 355, 359, 375, 375, 376, 392, 413], "ζ = 1/4*": [22, 23, 43, 44, 57, 62, 75, 79, 82, 85, 86, 96, 97, 121, 133, 141, 149, 171, 176, 201, 224, 228, 229, 234, 246, 247, 253, 266, 322, 328, 334, 336, 337, 340, 341, 343, 344, 345, 346, 350, 351, 355, 371, 375, 376, 376, 392, 410], "ζ = 1/2": [33, 35, 44, 48, 59, 63, 76, 80, 84, 84, 85, 89, 96, 113, 136, 146, 147, 160, 176, 208, 225, 228, 231, 234, 243, 246, 248, 266, 322, 329, 331, 338, 338, 339, 341, 342, 344, 344, 344, 351, 352, 356, 375, 376, 377, 380, 392, 407]}, "(0, 0, ζ)": {"ζ = 0": [0, 0, 0, 43, 57, 61, 70, 82, 83, 83, 94, 96, 108, 125, 132, 143, 151, 177, 183, 185, 224, 227, 227, 237, 247, 249, 257, 264, 320, 326, 334, 336, 340, 340, 345, 345, 347, 347, 348, 350, 350, 356, 359, 368, 375, 376, 396, 409], "ζ = 1/4*": [25, 26, 44, 50, 58, 58, 69, 78, 82, 86, 90, 92, 94, 120, 135, 137, 137, 172, 190, 191, 228, 228, 232, 239, 248, 250, 257, 260, 320, 331, 333, 335, 340, 341, 344, 347, 347, 348, 348, 351, 352, 355, 370, 371, 375, 375, 394, 406], "ζ = 1/2": [40, 40, 45, 45, 58, 58, 75, 75, 81, 81, 92, 92, 98, 98, 136, 136, 148, 148, 194, 194, 230, 230, 239, 239, 251, 251, 255, 255, 326, 326, 334, 334, 342, 342, 343, 343, 348, 348, 352, 352, 354, 354, 374, 374, 376, 376, 398, 398]}}, "density_of_states": {"bin_width_cm-1": 25, "percent_of_modes": [0, 4, 9, 12, 4, 6, 3, 3, 2, 10, 5, 0, 4, 18, 12, 7, 2]}, "mean_frequency_cm-1": 229, "mean_frequency_by_element_cm-1": {"Li": 329, "Cd": 95, "Sn": 147, "S": 234}, "debye_temperature_of_the_mean_frequency_K": 440, "widest_gap_cm-1": 49, "branch_groups": [{"branches": 20, "range_cm-1": [0, 208], "kinetic_energy_percent": {"S": 45, "Cd": 25, "Sn": 23}}, {"branches": 8, "range_cm-1": [222, 266], "kinetic_energy_percent": {"S": 82, "Cd": 11}}, {"branches": 18, "range_cm-1": [315, 385], "kinetic_energy_percent": {"Li": 49, "S": 43}}, {"branches": 2, "range_cm-1": [392, 418], "kinetic_energy_percent": {"Li": 68, "S": 29}}], "zero_point_energy_meV_per_atom": 42.7, "vibrational_free_energy_meV_per_atom": {"50 K": 42, "100 K": 38, "200 K": 22, "298 K": -3, "600 K": -122, "1000 K": -338}, "vibrational_entropy_J_per_K_mol_atoms": {"50 K": 3.7, "100 K": 9.8, "200 K": 20.7, "298 K": 29.1, "600 K": 45.4, "1000 K": 57.9}, "isochoric_heat_capacity_J_per_K_mol_atoms": {"50 K": 6.0, "100 K": 12.0, "200 K": 19.3, "298 K": 22.1, "600 K": 24.2, "1000 K": 24.7}, "isochoric_specific_heat_at_298_K_J_per_g_K": 0.473, "mean_on_site_force_constant_N_per_m": {"Li": 47, "Cd": 92, "Sn": 242, "S": 123}, "rms_displacement_along_one_axis_at_298_K_Å": {"Li": 0.149, "Cd": 0.134, "Sn": 0.109, "S": 0.121}, "rms_displacement_along_one_axis_at_0_K_Å": {"Li": 0.093, "Cd": 0.047, "Sn": 0.04, "S": 0.056}, "rms_displacement_by_axis_at_298_K_Å": {"Li": {"a": 0.147, "b": 0.149, "c": 0.153}, "Cd": {"a": 0.126, "b": 0.139, "c": 0.137}, "Sn": {"a": 0.104, "b": 0.111, "c": 0.111}, "S": {"a": 0.119, "b": 0.121, "c": 0.122}}}, "ground_state": {"method": "r²SCAN", "program": "dft", "energy_above_hull_meV_per_atom": 0, "magnetic_order": "none"}, "notes_on_the_results": {"notes": ["The zone's boundary is listed only where a wave doubles the cell. The softest mode there has 43% of its kinetic energy on Cd, 32% on Sn and 24% on S, and moves the atoms mostly along a. Cd moves furthest."]}, "run_times": {"this_property": ["r²SCAN single point (16 atoms, 64 k-points): 31 s on 4 vCPUs (AMD EPYC).", "r²SCAN single point, 118 runs: from 9 s (16 atoms, 64 k-points) to 31 s (32 atoms, 32 k-points) on 16 vCPUs (AMD EPYC), summing to 37 min.", "r²SCAN DFPT permittivity and Born charges with their ground state (16 atoms, 48 k-points, further k-points of its own for the field's response): 51 s on 16 vCPUs (AMD EPYC).", "phonopy, phonon spectrum and thermal properties from given force constants (16 atoms): 3 s on 4 vCPUs (AMD EPYC).", "phonopy, phonon density of states from given force constants (16 atoms): 2 s on 4 vCPUs (AMD EPYC).", "phonopy, phonon dispersion from given force constants (16 atoms): 2 s on 4 vCPUs (AMD EPYC).", "Together these used 10 vCPU-hours."]}}